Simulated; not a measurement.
{"formula": "CsPbI2Br", "space_group": "Pnma", "property": "the gap, split-off energies, and Rashba and valley splittings of an insulator", "method": {"name": "a study of the band edges with spin–orbit coupling, starting from the crystal as relaxed in r²SCAN+rVV10", "program": "dft", "settings": {"functional": "r2SCAN"}, "run_in": "r²SCAN with spin–orbit coupling", "as_run": ["The DFT code calculated the crystal again in r²SCAN with spin–orbit coupling, self-consistently and with no atom moved."], "in_general": "The DFT code finds the band edges self-consistently with spin–orbit coupling, on the ground state's structure. A Rashba or other linear coefficient is half the slope at which the spins' branches part, from where time reversal joins them. In r²SCAN, split-off energies lie typically 5% under the measurements in Carrier and Wei (arXiv:cond-mat/0403409). One giant Rashba splitting matches Sakano's photoemission (arXiv:1205.3005). The gaps are too narrow. The DFT code gives the levels and spins. Our own scripts take their differences and slopes, and take the crystal field out of a split-off energy by Hopfield's model.", "caveats": ["The real perovskite has I and Br mixed. This is an ordered model of it."]}, "notes": ["The DFT code calculated the crystal again in r²SCAN with spin–orbit coupling, self-consistently and with no atom moved.", "The crystal has an inversion, which with time reversal keeps every level twofold, so no band's spins are split."], "structure": {"cell": {"a": 8.96, "b": 11.59, "c": 8.555}, "sites": [["Cs", "4c", 0.0803, 0.25, 0.5038], ["Pb", "4a", 0, 0, 0], ["I", "8d", 0.2025, 0.5485, 0.6979], ["Br", "4c", 0.4802, 0.25, 0.5877]], "relaxed_in": "r²SCAN+rVV10", "starting_structure": "a guess, made by putting Br on a third of the I sites of the black orthorhombic CsPbI3 from the Crystallography Open Database"}, "values": {"band_gap_with_spin–orbit_coupling_in_r²SCAN_in_eV": 1.09, "split-off_energy_of_the_valence_edge_in_r²SCAN_in_eV": null, "spin_splitting_at_the_valence_edge_in_r²SCAN_in_meV": 0, "linear_coefficient_of_the_valence_edge's_spin_splitting_in_r²SCAN_in_eV_Å": 0, "share_of_Rashba's_pattern_in_the_valence_edge's_spins_in_r²SCAN_in_%": 0, "share_of_the_valence_edge's_spins_on_one_axis_in_r²SCAN_in_%": null, "overall_share_of_the_valence_edge's_spins_on_one_axis_in_r²SCAN_in_%": null, "split-off_energy_of_the_conduction_edge_in_r²SCAN_in_eV": null, "spin_splitting_at_the_conduction_edge_in_r²SCAN_in_meV": 0, "linear_coefficient_of_the_conduction_edge's_spin_splitting_in_r²SCAN_in_eV_Å": 0, "share_of_Rashba's_pattern_in_the_conduction_edge's_spins_in_r²SCAN_in_%": 0, "share_of_the_conduction_edge's_spins_on_one_axis_in_r²SCAN_in_%": null, "overall_share_of_the_conduction_edge's_spins_on_one_axis_in_r²SCAN_in_%": null, "valley_splitting_of_the_valence_edge_in_r²SCAN_in_meV": 0}, "notes_on_the_results": {"notes": ["Band gap with the coupling: 1.09 eV, direct, at Γ, against 2.15 eV without it.", "Without the coupling, neither edge is a threefold level that lies clear of the other bands, so no split-off energy is given."]}, "run_times": {"this_calculation": ["r²SCAN single point (20 atoms, 18 k-points): 21 s on 4 vCPUs (AMD EPYC).", "r²SCAN single point (20 atoms, 54 k-points): 10 s on 16 vCPUs (AMD EPYC).", "r²SCAN single point with band energies (20 atoms, 18 k-points, bands at 47 k-points): 16 s on 16 vCPUs (AMD EPYC).", "r²SCAN single point with band energies (20 atoms, 18 k-points, bands at 4 k-points): 18 s on 4 vCPUs (AMD EPYC).", "r²SCAN+SOC single point with band energies (20 atoms, 18 k-points, with a search for the band edges over many further k-points): 56 s on 16 vCPUs (Intel Xeon).", "Together these used 24 vCPU-minutes."]}}